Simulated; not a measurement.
{"formula": "BaCu(CO3)F2", "space_group": "Pbcm", "property": "Bader charges", "method": {"name": "r²SCAN, with Bader's analysis of the density", "program": "our DFT code", "known_error": "In our tests on over 100 crystals, our DFT code's and VASP's mean charges of an element differed by 0.01 e in the median, and by about 0.3 e at most, in perchlorates, where our DFT code's match a calculation with all the electrons."}, "notes": ["Sites are numbered by element in the order of the structure's list, and are given only where an element's atoms differ by 0.05 e or more.", "A Bader charge is not an oxidation state: in a salt it's usually smaller, and in an alloy it also counts how the atoms share the space.", "Our own script averages the atoms' charges, and gives any maximum of the density on a bond between two like atoms of a non-metal or metalloid to those atoms.", "The remaining notes are on the crystal's structure and ground state.", "r²SCAN can choose the wrong magnetic order, or give one to a crystal that really has none."], "caution": "The crystal's structure or ground state is in some doubt; see the notes after the results.", "structure": {"cell": {"a": 4.91, "b": 8.521, "c": 9.537}, "sites": [["Ba", "4c", 0.2262, 0.25, 0], ["Cu", "4d", 0.256, 0.5868, 0.25], ["C", "4d", 0.2908, 0.9165, 0.25], ["O", "4d", 0.1185, 0.803, 0.25], ["O", "4d", 0.2105, 0.0577, 0.25], ["O", "4d", 0.4509, 0.3847, 0.25], ["F", "8e", 0.2605, 0.5854, 0.0495]], "relaxed_in": "r²SCAN", "starting_structure": "a measured one from the Crystallography Open Database"}, "values": {"mean_charges_e": {"Ba": 1.74, "Cu": 1.28, "C": 2.38, "O": -1.28, "F": -0.78}, "charges_of_unlike_sites_e": {"O1": -1.26, "O2": -1.32, "O3": -1.26}, "mean_basin_volumes_Å3": {"Ba": 22.8, "Cu": 9.5, "C": 2.8, "O": 12.5, "F": 13.6}}, "ground_state": {"method": "r²SCAN", "program": "our DFT code", "energy_above_hull_meV_per_atom": 0, "magnetic_order": "ferromagnetic", "kind_of_order_is_decided_in_this_method": false}, "notes_on_the_results": {"notes": ["The remaining notes are on the crystal's structure and ground state.", "The magnetic order is undecided, since the lowest states are too close to rank with confidence.", "Without a U, the gap in r²SCAN of a compound with moments on an open d shell can be several times too narrow."]}, "run_times": {"this_property": ["Our DFT code, r²SCAN single point with Bader charges (32 atoms, 108 k-points, spin-polarised): 52 s on 16 vCPUs (AMD EPYC)."]}}